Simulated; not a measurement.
{"formula": "C4H8Br4Si", "space_group": "P-42_1c", "property": "refractive index and optical absorption", "method": {"name": "r²SCAN+rVV10 by independent particles, moved to HSE06's gap, without excitons, local fields, phonons or spin–orbit coupling", "program": "dft", "known_error": "In our tests on three crystals of molecules or rare-gas atoms the refractive index was 6 to 9% too high, partly because their relaxed cells are denser than the measured ones."}, "notes": ["The onsets rest on HSE06's gap, which is too narrow in such crystals, and leave out excitons, which lower a real edge and so take back much of that error, or reverse it. In our two tests, that gap lay 0.3 and 0.4 eV above the measured edge of absorption.", "Coordinates of k are in the reciprocal axes of the conventional cell.", "The remaining notes are on the crystal's structure and ground state.", "In a crystal of molecules, the gap in r²SCAN+rVV10 was typically 35 to 45% narrower than by G₀W₀ in our tests."], "caution": "Some of these results are doubtful; see the notes after them.", "values": {"refractive_index_at_long_wavelengths": 1.74, "electronic_permittivity": 3.03, "refractive_index_at_589_nm": 1.77, "refractive_index_at_589_nm_by_polarisation": {"across c": 1.77, "along c": 1.76}, "birefringence_at_long_wavelengths": 0.004, "birefringence_at_589_nm": 0.004, "abbe_number": 41, "onset_of_direct_absorption_at_1_per_μm_eV": 5.54, "onset_above_band_gap_eV": 0.06, "onset_of_direct_absorption_at_10_per_μm_eV": 5.8, "direct_absorption_at_589_nm_per_μm": 0, "efficiency_of_an_ideal_solar_cell_0.5_μm_thick_by_direct_absorption_percent": 0.0}, "structure": {"cell": {"a": 8.61, "c": 6.714}, "sites": [["Si", "2a", 0, 0, 0], ["C", "8e", 0.0969, 0.1501, 0.1592], ["H", "8e", 0.0194, 0.2015, 0.2692], ["H", "8e", 0.1518, 0.2415, 0.0721], ["Br", "8e", 0.055, 0.733, 0.6876]], "relaxed_in": "r²SCAN+rVV10", "starting_structure": "a measured one from the Crystallography Open Database"}, "ground_state": {"method": "r²SCAN+rVV10", "program": "dft", "energy_above_hull_meV_per_atom": 270, "magnetic_order": "none"}, "notes_on_the_results": {"notes": ["Every transition is moved up by 0.96 eV, which makes the least direct gap 5.51 eV, as in HSE06. The band gap in HSE06 is 5.48 eV, and without phonons nothing is absorbed between the two.", "The transition across r²SCAN+rVV10's least direct gap, at a point near k = (0, 0, 0.36), is weak: its Kane energy 2|p|²/m is 0.15 eV, as a mean over polarisations (0.00 across c and 0.45 along c). The first transition at that point whose mean Kane energy is 1 eV or more lies 1.44 eV higher.", "The polarisations' onsets lie close together: their spread, from where one reaches 1 per μm to where all do, is 0.05 eV.", "Up to 13 eV, the mean ε₂, smoothed by 0.1 eV, has 5 peaks, of which the lowest in energy and the most prominent are 1.3 at 6.7 eV, 4.1 at 8.3 eV, 7.5 at 9.1 eV and 6.3 at 9.7 eV.", "Spin–orbit coupling, which is left out, narrows the band gap by 0.05 eV, and may move the onsets by as much."]}, "run_times": {"this_property": ["HSE06 single point with band energies (34 atoms, 3×3×3 k-mesh, bands at 8 k-points): 50 s on 16 vCPUs (Intel Xeon).", "r²SCAN+rVV10 single point with independent-particle optics (34 atoms, 54 k-points, 161 bands, k·p interpolation between the k-points): 38 s on 16 vCPUs (Intel Xeon).", "r²SCAN+rVV10 single point with independent-particle optics (34 atoms, 54 k-points, 1 k-point for the optics, 66 empty bands): 10 s on 16 vCPUs (AMD EPYC).", "Together these used 26 vCPU-minutes."]}}